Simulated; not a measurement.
{"title": "GeH₃* → GeH₂* + H*, at the two atoms of one dimer (Ge–GeH₃ and Ge–H) on Si(001)-2×1", "sort": "decomposition of an adsorbed fragment", "process": "epitaxy on Si from the vapour, or its doping, pretreatment or contamination", "equation": "GeH₃* → GeH₂* + H*", "surface": "Si(001)-2×1: rows of dimers, eight to a cell. It is clean but for the reacting site. The site is the two atoms of one dimer (Ge and Ge), of which the first bears GeH₃ and the second H. In the equation, * marks a group on the surface.", "series": [{"series": "decomposition of an adsorbed fragment, as the site's atoms change (reaction: GeH₃* → GeH₂* + H*; crystal: Si; face: (001)-2×1; cover of the other sites: none; site: the two atoms of one dimer; other atom's group: H)", "what_changes": "the site's atoms", "here": "at the two atoms of one dimer (Ge–GeH₃ and Ge–H)"}, {"series": "decomposition of an adsorbed fragment, as the reaction changes (crystal: Si; face: (001)-2×1; cover of the other sites: none; site: the two atoms of one dimer; site's atoms: Ge and Ge; other atom's group: H)", "what_changes": "the reaction", "here": "GeH₃* → GeH₂* + H*, at the two atoms of one dimer (Ge–GeH₃ and Ge–H)"}], "method": {"slab": "The slab has 7 atomic layers, and was built at the bulk's r²SCAN+rVV10 lattice constants. Its lowest two layers are held, as is the underside's ending of H. The top's reconstruction and cover were chosen, and weren't tested against others. For this record DFT relaxed all but the 64 held atoms of the slab's 149 (Ge₃Si₁₁₀H₃₆), in a periodic cell of 15.37 by 15.37 Å at 90° (2.36 nm²) that is 25 Å high.", "dft": "Plane-wave PAW DFT in our DFT code, with a cutoff of 510 eV (around which the plane waves fade out), the single k-point (0.25, 0.25), Gaussian smearing of 0.02 eV and a dipole correction. Structures were converged on r²SCAN+rVV10's own forces, to 0.03 eV/Å unless a doubt says otherwise, by our optimiser, in which a learned potential only chooses the next point. Each energy is then a single point with a search for lower electronic states, magnetic ones included. The values in HSE06-D3(BJ), rev-vdW-DF2 and RPBE are such single points on r²SCAN+rVV10's structures, and not those methods' own minima or saddles. RPBE has no dispersion term, so can put a state that dispersion binds, as it does a large adsorbed molecule, far too high.", "search": "Paths were searched with the potential PET-MAD (PET-MAD-S 1.6, learned from r²SCAN without spin), with D3(BJ) added. From 13 choices of reacting atoms it relaxed 308 poses with the bonds half made, tried to climb from 37 of them to saddles, and drove the bonds from 30 other starts, and found 12 paths, repeats included. The choices were of these sorts: the group's H moves to a surface Si atom that is two bonds from its site, and its Ge atom bonds to a surface Ge atom that is bonded to its site; the group's H moves to a surface Si atom that is two bonds from its site, and its Ge atom bonds to a surface Si atom that is two bonds from its site; the group's H moves to a surface Si atom that is two bonds from its site, and its Ge atom bonds to a surface Si atom that is three or more bonds from its site; the group's H moves to a surface Si atom that is three or more bonds from its site, and its Ge atom bonds to a surface Ge atom that is bonded to its site; the group's H moves to a surface Si atom that is three or more bonds from its site, and its Ge atom bonds to a surface Si atom that is two bonds from its site; the group's H moves to a surface Si atom that is three or more bonds from its site, and its Ge atom bonds to a surface Si atom that is three or more bonds from its site. 4 of the lowest paths were then tried in DFT. The record gives one that runs downhill from the gas if there is one, and otherwise the lowest, preferring those without side reactions. Each saddle has a negative curvature in DFT, and was followed down on both sides. A lower path, or another reaction altogether, may exist.", "zero_point_terms": "They are harmonic, from the vibrations of 13 atoms at and around the reacting bonds, with all the others held. Each is for r²SCAN+rVV10's own states, and needn't suit a method whose value is between others.", "warnings": "The optimiser's points go through the program's interface for dynamics, which can warn of a trajectory's energy whenever the search jumps to an unrelated structure. A real change of electronic state at a given structure shows against its single point, and is then listed as a doubt."}, "known_errors": ["This sort of step missed our check against measurements. Against a barrier that we estimated from the measured lifetime of SiH₃ on Si(001) and an assumed prefactor, with zero-point terms added and the lowest of our mechanisms, r²SCAN+rVV10 was 0.34 eV too low (36% of its size). On the same structures the error was 0.34 eV (37%) in HSE06-D3(BJ), 0.53 eV (56%) in rev-vdW-DF2, 0.40 eV (43%) in RPBE.", "In 94 random steps of this kind, a second search with two to four times the tries found a path more than 0.1 eV lower, or one with no barrier, in 6, where barriers averaged 1.0 eV. Six slower ones hadn't ended, and neither search can find a mechanism that wasn't among its routes.", "On our structures, mostly of non-metals, VASP's single points repeated 133 of r²SCAN+rVV10's barriers to 0.008 eV on average (1% of their mean size), and 159 reaction energies to 0.012 eV (1%). A finer k-mesh moved such values by under 0.01 eV on average (under 1%), and by 0.17 eV at most.", "Energies are electronic ones, extrapolated to no smearing, with no zero-point, thermal or entropy terms and no spin–orbit coupling. They hold for this slab and coverage, and the slab's size wasn't varied for this case."], "doubts": ["Some of these results are doubtful; see the notes after them."], "reacting_bonds": {"site_and_mechanism": "the group's H moves to a surface Si atom that is three or more bonds from its site, and its Ge atom bonds to a surface Si atom that is two bonds from its site", "bonds_to_form": ["H147–Si10", "Ge146–Si15"], "bonds_to_break": ["Ge146–H147"]}, "outcome": "One saddle was found on the path.", "values": [{"quantity": "barrier, for a part of the step", "definition": "The energy of the saddle less that of the surface before the step.", "eV": {"r²SCAN+rVV10": 0.57, "HSE06-D3(BJ)": 0.7, "rev-vdW-DF2": 0.65, "RPBE": 0.76}, "agreement": "The slab's 3 methods with dispersion span 0.13 eV, or 23% of r²SCAN+rVV10's value.", "zero_point_term_to_add_eV": {"r²SCAN+rVV10": -0.11}}, {"quantity": "reverse barrier, for a part of the step", "definition": "The energy of the saddle less that of the path's end.", "eV": {"r²SCAN+rVV10": 1.45, "HSE06-D3(BJ)": 1.45, "rev-vdW-DF2": 1.22, "RPBE": 1.23}, "agreement": "The slab's 3 methods with dispersion span 0.23 eV, or 16% of r²SCAN+rVV10's value.", "zero_point_term_to_add_eV": {"r²SCAN+rVV10": -0.12}}, {"quantity": "reaction energy", "definition": "The energy of the path's end less that of the surface before the step. It's negative where the step releases energy. The product is the minimum in which this path ends, and may not be the lowest.", "eV": {"r²SCAN+rVV10": -0.88, "HSE06-D3(BJ)": -0.75, "rev-vdW-DF2": -0.57, "RPBE": -0.47}, "agreement": "The slab's 3 methods with dispersion agree on the sign, and span 0.31 eV, or 35% of r²SCAN+rVV10's value. RPBE, without dispersion, has the same sign as r²SCAN+rVV10.", "zero_point_term_to_add_eV": {"r²SCAN+rVV10": 0.02}}, {"quantity": "reaction energy to the lowest product found", "definition": "The same equation's energy, to the lowest product of a separate search over sites and conformers, which was built by rule and relaxed by DFT. No path to that product was calculated. This case's series take this value. Its route or site, before it relaxed: the group's Ge atom bridges to a Si atom of the next dimer along the row, and what it loses takes that dimer's other atom. In it Si15 is bonded to Si27, Si16, Si31 and Ge146; Si16 is bonded to H147, Si28, Si32 and Si15; Ge146 is bonded to H149, H148, Si15 and Ge11; H147 is bonded to Si16.", "eV": {"r²SCAN+rVV10": -1.07, "HSE06-D3(BJ)": -1.01, "rev-vdW-DF2": -0.97, "RPBE": -0.87}, "agreement": "The slab's 3 methods with dispersion agree on the sign, and span 0.10 eV, or 9% of r²SCAN+rVV10's value. RPBE, without dispersion, has the same sign as r²SCAN+rVV10."}], "notes": ["Where two minima follow each other on the path, the saddle between them wasn't located. They can differ in conformation or in bonding.", "No rate is given, since the barrier or the vibrations that were calculated don't support one.", "HSE06-D3(BJ)'s values are less sure, since the program warned of the surface before the step, the saddle and the path's end (dispersion reference change)."], "states": {"about": "All of these are r²SCAN+rVV10's, unless a key names another method. An atom's number is its place in the cell, and a bonded neighbour is any atom within about 1.3 times the sum of the covalent radii, which at a saddle can be a mere contact. Energies count from the surface before the step, with any arriving gas far away. An imaginary wavenumber is from DFT's curvature along a direction that the optimiser's model gave, so its size is a lower limit. Stiff vibrations are the harmonic ones above 1300 cm⁻¹, of the atoms around the reacting bonds alone. Bader's charges are left out where their basins were doubtful, and on a slab with covalent bonds between like atoms, where their signs can mislead. Löwdin's are on another scale, and are too positive by the electrons that their orbitals miss, as their mean shows. Atoms' moments are Hirshfeld's. A slab's gap and edges are those of the whole thin slab at its k-points, surface states and underside included, so they aren't the material's own. Those points omit Γ, so they can overstate even the slab's gap, and serve only to compare states. The dipole is the whole cell's, and is positive where its positive end is on top.", "in_order": [{"state": "the surface before the step", "is": "a minimum", "energy_eV": 0.0, "lengths_Å": {"H147–Si10": 3.78, "Ge146–Si15": 4.92, "Ge146–H147": 1.53}, "stiff_vibrations_per_cm": [2106, 2137, 2147], "bonded_neighbours_Å": {"Si10": "Si22 2.33, Si26 2.33, Si9 2.34", "Si15": "Si16 2.32, Si31 2.32, Si27 2.33", "Ge146": "H149 1.52, H148 1.52, H147 1.53, Ge11 2.41", "H147": "Ge146 1.53"}, "loewdin_charges_e": {"Si10": 0.24, "Si15": 0.23, "Ge146": 0.3, "H147": -0.04, "mean of all atoms": 0.04}, "gap_eV": {"r²SCAN+rVV10": 0.64, "HSE06-D3(BJ)": 1.02}, "band_edges_from_the_vacuum_eV": {"r²SCAN+rVV10": {"highest_filled": -5.27, "lowest_empty": -4.63}, "HSE06-D3(BJ)": {"highest_filled": -5.44, "lowest_empty": -4.42}}, "dipole_e_Å": -0.2}, {"state": "the path's start", "is": "a minimum", "energy_eV": 0.0, "lengths_Å": {"H147–Si10": 3.65, "Ge146–Si15": 4.94, "Ge146–H147": 1.53}}, {"state": "intermediate 1", "is": "a minimum", "energy_eV": 0.12, "lengths_Å": {"H147–Si10": 3.5, "Ge146–Si15": 4.92, "Ge146–H147": 1.53}}, {"state": "the saddle", "is": "a saddle", "energy_eV": 0.57, "lengths_Å": {"H147–Si10": 1.67, "Ge146–Si15": 5.0, "Ge146–H147": 1.96}, "angles_deg": {"Ge146–H147–Si10": 155, "H147–Ge146–Si15": 107}, "imaginary_wavenumber_per_cm": 756, "stiff_vibrations_per_cm": [2052, 2090], "bonded_neighbours_Å": {"Si10": "H147 1.67, Si22 2.35, Si26 2.35, Si9 2.42", "Si15": "Si31 2.32, Si16 2.32, Si27 2.33", "Ge146": "H149 1.54, H148 1.54, H147 1.96, Ge11 2.46", "H147": "Si10 1.67, Ge146 1.96"}, "loewdin_charges_e": {"Si10": 0.13, "Si15": 0.23, "Ge146": 0.25, "H147": -0.06, "mean of all atoms": 0.04}, "moments_muB": {"cell": 2.0, "Si9": 0.61, "Ge146": 0.33, "Si10": 0.26}, "gap_eV": {"r²SCAN+rVV10": 0.54, "HSE06-D3(BJ)": 0.82}, "dipole_e_Å": -0.15}, {"state": "intermediate 2", "is": "a minimum", "energy_eV": 0.25, "lengths_Å": {"H147–Si10": 1.49, "Ge146–Si15": 4.9, "Ge146–H147": 3.69}}, {"state": "the path's end", "is": "a minimum", "energy_eV": -0.88, "lengths_Å": {"H147–Si10": 1.49, "Ge146–Si15": 2.46, "Ge146–H147": 4.41}, "stiff_vibrations_per_cm": [2053, 2083, 2158], "bonded_neighbours_Å": {"Si10": "H147 1.49, Si22 2.36, Si26 2.36, Si9 2.40", "Si15": "Si27 2.34, Si16 2.39, Si31 2.41, Ge146 2.46", "Ge146": "H148 1.54, H149 1.54, Si15 2.46, Ge11 2.52", "H147": "Si10 1.49"}, "loewdin_charges_e": {"Si10": 0.16, "Si15": 0.04, "Ge146": 0.23, "H147": -0.04, "mean of all atoms": 0.04}, "moments_muB": {"cell": 0.0, "Si16": -0.58, "Si9": 0.57}, "gap_eV": {"r²SCAN+rVV10": 0.74, "HSE06-D3(BJ)": 1.09}, "dipole_e_Å": -0.09}]}, "structures": {"about": "Positions in Å of the reacting groups and the atoms that hold them, with the vacuum along +z. The slab is periodic in its plane, so two bonded atoms may be printed a cell apart. The minima and saddles are r²SCAN+rVV10's.", "the path's start": "Si9 0.64 7.69 15.25; Si10 2.86 7.69 14.53; Ge11 8.42 7.69 15.07; Si15 8.72 11.57 14.53; Si16 10.93 11.53 15.23; Si22 3.74 5.66 13.80; Si26 3.74 9.72 13.80; Si27 7.79 9.59 13.74; Si31 7.79 13.58 13.82; Ge146 7.21 7.67 17.16; H147 5.72 7.68 16.81; H148 7.53 6.41 17.95; H149 7.54 8.91 17.98", "the saddle": "Si9 0.93 7.69 14.98; Si10 3.35 7.69 14.91; Ge11 8.26 7.69 15.08; Si15 8.71 11.57 14.52; Si16 10.91 11.53 15.25; Si22 3.75 5.68 13.76; Si26 3.75 9.69 13.76; Si27 7.78 9.59 13.70; Si31 7.79 13.58 13.81; Ge146 6.41 7.69 16.69; H147 4.56 7.69 16.06; H148 6.39 6.45 17.59; H149 6.39 8.94 17.59", "the path's end": "Si9 0.82 7.69 14.94; Si10 3.22 7.69 14.97; Ge11 8.39 7.91 15.05; Si15 8.35 11.36 14.97; Si16 10.74 11.48 14.92; Si22 3.72 5.71 13.80; Si26 3.76 9.67 13.80; Si27 7.86 9.63 13.47; Si31 7.77 13.45 13.92; Ge146 7.62 9.71 16.64; H147 3.71 7.69 16.38; H148 8.13 9.73 18.08; H149 6.08 9.69 16.66"}, "notes_on_the_results": {"doubts": ["In at least one state a bare dimer is flat, with opposed spins, where the clean face's are buckled. ", "The program warned of the lowest product in HSE06-D3(BJ) (dispersion reference change).", "Another proposed path, which might be lower, came to nothing in DFT. The path has a hump, at which no saddle was found.", "The total spin changes between intermediate 1 and the saddle. The crossing between the spin states wasn't calculated, and may lie higher or slow the step.", "The total spin changes between the saddle and intermediate 2. The crossing between the spin states wasn't calculated, and may lie higher or slow the step.", "The single point of the saddle has a force of 0.13 eV/Å, where the run that made its structure had 0.02."]}, "run_times": ["relaxations with the learned potential PET-MAD and D3(BJ) (149 atoms): 70 s on 8 vCPUs (AMD EPYC).", "r²SCAN+rVV10 relaxation in our DFT code, with the learned potential PET-MAD choosing the steps, 17 runs (149 to 151 atoms): 70 to 675 s each on 16 vCPUs (AMD EPYC, Intel Xeon).", "r²SCAN+rVV10 single point in our DFT code, with a search for lower electronic states, 25 runs (149 atoms): 138 to 810 s each on 16 vCPUs (AMD EPYC, Intel Xeon).", "search for the step's paths with the learned potential PET-MAD and D3(BJ), 2 runs (149 atoms): 3,664 to 8,892 s each on 16 vCPUs (AMD EPYC, Intel Xeon).", "r²SCAN+rVV10 search for saddles and their ends in our DFT code, with the learned potential PET-MAD choosing the steps, 3 runs (149 atoms): 4,359 to 28,686 s each on 16 vCPUs (AMD EPYC).", "search for the lowest product with the learned potential PET-MAD and D3(BJ) (149 atoms): 755 s on 16 vCPUs (AMD EPYC).", "rev-vdW-DF2 single point in our DFT code, with a search for lower electronic states, 3 runs (149 atoms): 98 to 139 s each on 16 vCPUs (AMD EPYC, Intel Xeon).", "RPBE single point in our DFT code, with a search for lower electronic states, 3 runs (149 atoms): 61 to 537 s each on 16 vCPUs (AMD EPYC, Intel Xeon).", "HSE06-D3(BJ) single point in our DFT code, with a search for lower electronic states (149 atoms): 22 s on one H200.", "HSE06-D3(BJ) single point in our DFT code, with a search for lower electronic states, 2 runs (149 atoms): 514 to 1,289 s each on 16 vCPUs (AMD EPYC, Intel Xeon).", "r²SCAN+rVV10 force constants by finite differences in our DFT code, 5 runs (149 atoms): 889 to 3,896 s each on 16 vCPUs (AMD EPYC).", "rev-vdW-DF2 single points on 2 structures in our DFT code, with a search for lower electronic states (149 atoms): 281 s on 16 vCPUs (AMD EPYC).", "RPBE single points on 2 structures in our DFT code, with a search for lower electronic states (149 atoms): 327 s on 16 vCPUs (AMD EPYC).", "HSE06-D3(BJ) single points on 2 structures in our DFT code, with a search for lower electronic states (149 atoms): 45 s on one H200."]}